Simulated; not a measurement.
{"material": "ZrZn₂ on α-Ga₂O₃(11-20)", "family": "contacts to zinc oxide and gallium oxide", "design": {"semiconductor": "alpha-Ga2O3", "face": "(11-20)", "contact": "ZrZn2"}, "name": "ZrZn₂ on α-Ga₂O₃(11-20)", "semiconductor": "alpha-Ga2O3", "semiconductor_face": "(11-20)", "contact": "ZrZn2", "contact_structure": "relaxed from COD 1540924", "contact_space_group": "Fd-3m", "spin": "none, so any magnetic order is left out", "terminating_element": null, "segregated_element": null, "method": "Periodic cells of alternating semiconductor and contact, each with two interfaces and its own orientation of the contact, which takes the strain. The learned potential PET-MAD chose each cell's endings and arrangement. Our DFT code then relaxed all but the semiconductor's middle in r²SCAN (PAW, 480 eV). A barrier joins r²SCAN's Fermi level to the bulk's HSE06 band edges through the electrostatic potential in that middle, with spin–orbit coupling in the valence edge. It and the interface energy are means of the cell's two interfaces. The interface energy is against the bulk semiconductor and the strained contact, whose strain energy is the learned potential's, at the chemical potentials given, which are in the middle of any range that is left free, and against the pure element for any added atoms. That with no reservoir has each cell at the potentials that favour it least, of those that the two crystals allow. A relaxation has settled once its forces are under 0.12 eV/Å and the next step promises under 0.03 eV, or once they are under 0.35 eV/Å and two steps have gained under 0.03 eV.", "check_against_measurements": {"summary": "This method failed its comparison with measurements on such contacts. Against published electron barriers of 28 contacts on ZnO and β-Ga₂O₃, it was 0.57 eV off (root mean square), and 0.28 eV too low on average. The difference between two contacts was 0.75 eV off, which is worse than the 0.25 eV of predicting none, as it makes barriers vary with the metal far more than measured ones do. Compounds and interface energies are unchecked. That comparison came before the search was made to favour stoichiometric faces, and a rerun of most of its cases was still worse than predicting none. The calculated gaps of ZnO and β-Ga₂O₃ are only 2.50 and 4.19 eV, against a measured 3.35 (as quoted in Allen's thesis, University of Canterbury, 2008) and 4.88 (as quoted by Mock et al., Physical Review B 96, 245205, 2017), so hole barriers are probably too low. So these values are this method's, and aren't known to be a real contact's.", "properties": {}}, "notes": ["every interface is clean and at 0 K; the search lets the outer 3 to 4 Å of each crystal mix, which for a reactive metal can take up most or all of the contact, as that may be only 11 Å thick", "the search is short and can miss the lowest arrangement, and the barriers have no image lowering or band bending", "the k-mesh is shifted to leave out the zone's centre, so states at a band's very edge aren't sampled; a negative barrier means that the Fermi level lies in the band, and its size is rough", "VASP supplied the band edges' small steps from the k-mesh to the true extrema, and the spin–orbit shift", "in choosing the cells, any more or less O than a stoichiometric face has was priced at whichever end of the semiconductor's range of chemical potentials favours it least"], "caution": "Some of these results are doubtful; see the notes after them.", "electron_barrier_eV": 0.65, "hole_barrier_eV": 3.98, "hse06_band_gap_eV": 4.62, "interface_energy_J_per_m2": -3.05, "interface_energy_with_no_reservoir_J_per_m2": -0.5, "values_are": "means over the cells", "cells_without_a_result": 0, "barrier_standard_error_eV": 0.27, "barrier_standard_error_is": "from the 0.27 eV by which such a contact's cells usually scatter", "chemical_potentials_against_the_elements_eV": {"Ga": -2.59, "O": -1.72, "Zr": -0.5, "Zn": -0.25}, "cells": [{"contact_face": "(110)", "contact_strains_percent": [5.7, -4.0], "area_angstrom2": 38.7, "formula": "Ga32O54Zn20Zr14", "electron_barrier_eV": 0.65, "hole_barrier_eV": 3.98, "interface_energy_J_per_m2": -3.05, "k_mesh": [6, 4, 1], "largest_force_eV_per_angstrom": 0.031, "relaxation_settled": true, "thickest_mixed_layer_angstrom": 0.0, "contact_atoms": 34, "contact_atoms_over_3.6_angstrom_from_the_semiconductors": 22, "structure_from_the_learned_potential": {"lattice_angstrom": [[5.325, 0.0, 0.0], [0.659, 7.264, 0.0], [-0.334, -3.62, 36.492]], "species": ["Zr", "Zr", "Zn", "Zn", "Zn", "Zn", "Zn", "Zr", "Zr", "Zr", "O", "O", "O", "O", "O", "O", "Ga", "Ga", "Ga", "Ga", "O", "O", "O", "O", "O", "O", "Ga", "Ga", "Ga", "Ga", "O", "O", "O", "O", "O", "O", "Ga", "Ga", "Ga", "Ga", "O", "O", "O", "O", "O", "O", "Ga", "Ga", "Ga", "Ga", "O", "O", "O", "O", "O", "O", "Ga", "Ga", "Ga", "Ga", "O", "O", "O", "O", "O", "O", "Ga", "Ga", "Ga", "Ga", "O", "O", "O", "O", "O", "O", "Ga", "Ga", "Ga", "Ga", "O", "O", "O", "O", "O", "O", "Ga", "Ga", "Ga", "Ga", "O", "O", "O", "O", "O", "O", "Zr", "Zr", "Zr", "Zn", "Zn", "Zn", "Zn", "Zn", "Zr", "Zr", "Zn", "Zn", "Zn", "Zn", "Zr", "Zr", "Zn", "Zn", "Zn", "Zn", "Zr", "Zr", "Zn", "Zn"], "cartesian_positions_angstrom": [[4.458, 4.534, -14.437], [1.862, 6.348, -14.438], [0.168, 1.811, -14.329], [2.831, 1.809, -14.288], [1.564, 3.673, -13.076], [4.762, 7.215, -13.074], [3.162, 5.444, -12.147], [4.12, 2.699, -11.604], [1.546, 0.928, -11.605], [0.5, 5.446, -11.182], [4.098, 4.383, -10.497], [2.225, 6.507, -10.497], [0.174, 1.819, -10.379], [2.832, 1.813, -9.972], [5.142, 6.558, -9.474], [1.18, 4.337, -9.474], [4.261, 1.056, -8.798], [1.402, 2.575, -8.802], [4.627, 4.675, -8.633], [1.692, 6.22, -8.632], [0.921, 0.762, -8.042], [4.739, 2.869, -8.044], [3.16, 5.448, -7.754], [0.496, 5.447, -7.192], [2.123, 2.923, -7.057], [3.534, 0.706, -7.056], [1.635, 1.07, -6.247], [4.021, 2.561, -6.25], [1.977, 4.656, -6.207], [4.339, 6.238, -6.208], [3.869, 4.338, -5.506], [2.445, 6.555, -5.508], [5.49, 1.816, -5.29], [2.828, 1.817, -4.761], [1.201, 4.338, -4.51], [5.114, 6.557, -4.51], [1.357, 2.582, -3.738], [4.298, 1.05, -3.738], [4.627, 4.682, -3.738], [1.687, 6.214, -3.738], [0.873, 0.713, -2.982], [4.781, 2.919, -2.982], [3.157, 5.448, -2.76], [5.819, 5.448, -2.225], [3.536, 0.713, -2.003], [2.119, 2.919, -2.003], [4.349, 6.214, -1.246], [1.965, 4.682, -1.246], [1.635, 1.05, -1.246], [4.019, 2.582, -1.246], [3.865, 4.345, -0.489], [2.449, 6.551, -0.489], [5.49, 1.816, -0.267], [2.827, 1.816, 0.267], [1.203, 4.345, 0.489], [5.111, 6.551, 0.489], [1.357, 2.582, 1.246], [4.298, 1.05, 1.246], [4.627, 4.682, 1.246], [1.687, 6.214, 1.246], [0.873, 0.713, 2.003], [4.781, 2.919, 2.003], [3.157, 5.448, 2.225], [0.494, 5.448, 2.76], [3.536, 0.713, 2.982], [2.119, 2.919, 2.982], [4.349, 6.214, 3.738], [1.965, 4.682, 3.738], [1.635, 1.05, 3.738], [4.019, 2.582, 3.738], [3.863, 4.338, 4.509], [2.451, 6.557, 4.509], [5.49, 1.816, 4.76], [2.827, 1.816, 5.29], [1.205, 4.338, 5.505], [5.107, 6.557, 5.506], [4.637, 4.656, 6.208], [1.674, 6.24, 6.207], [1.357, 2.562, 6.248], [4.296, 1.07, 6.249], [4.783, 2.923, 7.056], [0.87, 0.708, 7.056], [3.156, 5.447, 7.187], [5.818, 5.448, 7.752], [3.582, 0.762, 8.043], [2.07, 2.871, 8.043], [4.349, 6.218, 8.633], [1.962, 4.679, 8.636], [4.058, 2.578, 8.798], [1.594, 1.055, 8.799], [2.474, 6.556, 9.469], [3.835, 4.339, 9.469], [5.488, 1.816, 9.976], [2.826, 1.817, 10.372], [4.882, 6.51, 10.496], [1.429, 4.385, 10.501], [3.158, 5.447, 11.192], [4.202, 0.932, 11.601], [1.453, 2.698, 11.603], [0.495, 5.448, 12.134], [2.092, 7.219, 13.069], [4.222, 3.68, 13.073], [0.163, 1.816, 14.279], [2.826, 1.818, 14.321], [4.521, 6.356, 14.427], [1.792, 4.542, 14.434], [1.314, 0.019, 15.641], [4.34, 3.615, 15.643], [0.495, 5.453, 16.968], [3.159, 5.453, 16.949], [1.556, 2.7, 16.947], [4.093, 0.938, 16.949], [4.324, 3.636, 18.243], [1.33, 0.004, 18.242], [2.828, 1.822, 19.515], [0.166, 1.822, 19.535], [4.549, 6.334, 19.537], [1.76, 4.572, 19.534], [1.35, -0.013, 20.842], [4.304, 3.653, 20.846]]}, "structure_relaxed_in_r2scan": {"lattice_angstrom": [[5.325, 0.0, 0.0], [0.659, 7.264, 0.0], [-0.332, -3.628, 36.458]], "species": ["Zr", "Zr", "Zn", "Zn", "Zn", "Zn", "Zn", "Zr", "Zr", "Zr", "O", "O", "O", "O", "O", "O", "Ga", "Ga", "Ga", "Ga", "O", "O", "O", "O", "O", "O", "Ga", "Ga", "Ga", "Ga", "O", "O", "O", "O", "O", "O", "Ga", "Ga", "Ga", "Ga", "O", "O", "O", "O", "O", "O", "Ga", "Ga", "Ga", "Ga", "O", "O", "O", "O", "O", "O", "Ga", "Ga", "Ga", "Ga", "O", "O", "O", "O", "O", "O", "Ga", "Ga", "Ga", "Ga", "O", "O", "O", "O", "O", "O", "Ga", "Ga", "Ga", "Ga", "O", "O", "O", "O", "O", "O", "Ga", "Ga", "Ga", "Ga", "O", "O", "O", "O", "O", "O", "Zr", "Zr", "Zr", "Zn", "Zn", "Zn", "Zn", "Zn", "Zr", "Zr", "Zn", "Zn", "Zn", "Zn", "Zr", "Zr", "Zn", "Zn", "Zn", "Zn", "Zr", "Zr", "Zn", "Zn"], "cartesian_positions_angstrom": [[4.44, 4.53, -14.388], [1.881, 6.362, -14.389], [0.167, 1.814, -14.315], [2.829, 1.815, -14.302], [1.559, 3.658, -13.047], [4.76, 7.235, -13.047], [3.159, 5.447, -12.068], [4.113, 2.685, -11.62], [1.542, 0.946, -11.621], [0.496, 5.447, -11.179], [4.101, 4.395, -10.482], [2.216, 6.5, -10.482], [0.166, 1.816, -10.318], [2.828, 1.816, -9.925], [5.147, 6.542, -9.407], [1.17, 4.353, -9.408], [4.256, 1.064, -8.811], [1.4, 2.568, -8.811], [4.628, 4.679, -8.631], [1.688, 6.216, -8.632], [0.921, 0.752, -8.004], [4.734, 2.879, -8.004], [3.158, 5.448, -7.714], [0.495, 5.448, -7.136], [2.116, 2.916, -7.022], [3.541, 0.716, -7.022], [1.634, 1.071, -6.251], [4.021, 2.561, -6.251], [1.975, 4.654, -6.208], [4.34, 6.242, -6.208], [3.86, 4.33, -5.473], [2.454, 6.566, -5.473], [5.49, 1.816, -5.259], [2.827, 1.816, -4.727], [1.204, 4.343, -4.483], [5.111, 6.553, -4.483], [1.357, 2.582, -3.738], [4.298, 1.05, -3.738], [4.627, 4.682, -3.738], [1.687, 6.214, -3.738], [0.873, 0.713, -2.982], [4.781, 2.919, -2.982], [3.157, 5.448, -2.76], [5.819, 5.448, -2.225], [3.536, 0.713, -2.003], [2.119, 2.919, -2.003], [4.349, 6.214, -1.246], [1.965, 4.682, -1.246], [1.635, 1.05, -1.246], [4.019, 2.582, -1.246], [3.865, 4.345, -0.489], [2.449, 6.551, -0.489], [5.49, 1.816, -0.267], [2.827, 1.816, 0.267], [1.203, 4.345, 0.489], [5.111, 6.551, 0.489], [1.357, 2.582, 1.246], [4.298, 1.05, 1.246], [4.627, 4.682, 1.246], [1.687, 6.214, 1.246], [0.873, 0.713, 2.003], [4.781, 2.919, 2.003], [3.157, 5.448, 2.225], [0.494, 5.448, 2.76], [3.536, 0.713, 2.982], [2.119, 2.919, 2.982], [4.349, 6.214, 3.738], [1.965, 4.682, 3.738], [1.635, 1.05, 3.738], [4.019, 2.582, 3.738], [3.866, 4.343, 4.484], [2.448, 6.553, 4.484], [5.49, 1.816, 4.727], [2.827, 1.816, 5.259], [1.198, 4.331, 5.474], [5.116, 6.565, 5.474], [4.637, 4.654, 6.209], [1.677, 6.242, 6.209], [1.358, 2.561, 6.251], [4.296, 1.071, 6.252], [4.778, 2.916, 7.024], [0.876, 0.716, 7.023], [3.157, 5.448, 7.136], [5.819, 5.448, 7.715], [3.584, 0.752, 8.004], [2.071, 2.88, 8.004], [4.349, 6.216, 8.632], [1.964, 4.68, 8.633], [4.061, 2.568, 8.812], [1.593, 1.065, 8.812], [2.483, 6.543, 9.409], [3.83, 4.353, 9.41], [5.49, 1.816, 9.926], [2.828, 1.816, 10.32], [4.876, 6.501, 10.483], [1.437, 4.395, 10.484], [3.156, 5.449, 11.181], [4.205, 0.946, 11.622], [1.451, 2.686, 11.623], [0.494, 5.448, 12.069], [2.094, 7.237, 13.049], [4.218, 3.66, 13.049], [0.164, 1.817, 14.304], [2.827, 1.817, 14.317], [4.54, 6.365, 14.39], [1.774, 4.534, 14.391], [1.318, 0.008, 15.627], [4.336, 3.628, 15.627], [0.494, 5.45, 16.952], [3.156, 5.45, 16.943], [1.532, 2.699, 16.944], [4.119, 0.938, 16.946], [4.322, 3.635, 18.23], [1.33, 0.003, 18.23], [2.827, 1.819, 19.508], [0.164, 1.819, 19.517], [4.525, 6.331, 19.515], [1.786, 4.57, 19.515], [1.344, -0.003, 20.833], [4.309, 3.641, 20.833]]}}], "notes_on_the_results": {"notes": ["in cell 1 the two interfaces together hold much more O than the semiconductor's formula gives, as the search could add and remove atoms; a real contact with less O to draw on could have another barrier", "a negative interface energy may mean that the two crystals gain by reacting, or may come from where a free chemical potential was put in its range. The barrier is that of the arrangements found, and another search could give a different one", "the search could add or remove atoms at the chemical potentials given, as if from a reservoir, and the interface energy includes what that gained; had the two crystals been their only source, with pure elements left over, the same cells would give −0.50 J/m², or less if those elements reacted in turn"]}, "run_times": ["structure search with the learned potential PET-MAD (120 atoms): 660 s on 16 vCPUs (AMD EPYC).", "r²SCAN relaxation in our DFT code (120 atoms): 463 s on 16 vCPUs (Intel Xeon).", "r²SCAN single point in our DFT code (120 atoms): 457 s on 16 vCPUs (AMD EPYC)."]}